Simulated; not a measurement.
{"formula": "ZrIr2", "space_group": "I4_1/amd", "property": "optical response and colour of a metal", "method": {"name": "r²SCAN", "program": "dft", "known_error": "In our tests on 21 metals, its reflectance near 633 nm missed the measured one by 4 percentage points in the median, but by 19 to 28 in copper, TiN and AuAl₂, and in an earlier test by 38 in VN."}, "notes": ["The spectrum is that of independent particles, without local fields or spin–orbit coupling. The free electrons' damping isn't calculated, but taken as 0.1 eV. The transitions between bands are smeared by 0.1 eV, and their lifetimes, which would smooth peaks and dips, are left out.", "A reflectance is a flat surface's at normal incidence, and the colour is that of its mirror reflection in daylight. They and ε are means over polarisations. The film is free-standing and has that mean ε, and the sunlight is AM1.5G. The sphere is far smaller than the wavelength, and a value for a range is a mean over photon energy.", "The lowest plasmon is taken as the first energy at which ε₁ rises through zero with an ε₂ under 2, or under 5 if that zero is sharp. The strongest peak of energy loss can lie far higher. Over 8 eV ε₁ often grazes zero, so the plasmon can be many eV wide, and another zero could have counted. Its energy hasn't been tested against measurement."], "structure": {"origin_choice": 2, "cell": {"a": 3.956, "c": 24.832}, "sites": [["Zr", "8e", 0, 0.25, 0.2985], ["Ir", "8e", 0, 0.25, 0.1247], ["Ir", "8e", 0, 0.25, 0.7934]], "relaxed_in": "r²SCAN", "starting_structure": "a calculated one from the Alexandria database"}, "values": {"unscreened_plasma_energy_of_free_electrons_eV": 4.87, "least_unscreened_plasma_energy_over_polarisations_eV": 2.82, "polarisation_of_plasmon_and_onset": "across c", "lowest_plasmon_eV": 13.91, "interband_onset_eV": null, "reflectance_percent": {"450 nm": 56, "550 nm": 54, "633 nm": 56, "650 nm": 55}, "permittivity_at_633_nm": {"ε1": 10, "ε2": 31}, "interband_ε2": {"0.5 eV": 69, "0.75 eV": 31, "1 eV": 30, "1.25 eV": 24, "1.5 eV": 20, "2 eV": 31, "3 eV": 23, "5 eV": 14}, "colour_CIELAB": {"L*": 79, "a*": 2, "b*": -1, "C*": 2}, "sunlight_absorbed_by_an_opaque_piece_percent": 42, "daylight_through_a_10_nm_film_percent": 16, "width_of_hyperbolic_range_eV": 0.0, "absorption_of_a_small_sphere_in_water_um2_per_um3": {"400 to 700 nm": 9.0, "700 to 1350 nm": 5.0}, "mean_interband_ε2_from_800_to_2500_nm": 31}, "ground_state": {"method": "r²SCAN", "program": "dft", "energy_above_hull_meV_per_atom": 0, "magnetic_order": "none"}, "notes_on_the_results": {"notes": ["The free electrons' plasma energy is 4.87 eV (5.6 across c and 2.8 along c). The plasmon is given for light polarised across c, where the crystal conducts best. That polarisation's ε₁ first rises through zero at 1.36 eV, but with an ε₂ of 21 that is too damped to count as a plasmon. The lowest zero that is sharp, or has little loss, is the plasmon at 13.91 eV.", "Up to 8 eV, the mean ε₂ of the transitions between bands has a local peak of 31 at 2.0 eV. For light polarised across c, the ε₂ of the transitions between bands is already over 1 at 0.3 eV, the lowest energy that is looked at, so no onset is given. A clear window, in which it stays under 1 just above the plasmon, is looked for only where the plasmon lies under 5 eV.", "At 633 nm, by axis, ε is 8.6 + 23i across c and 14 + 49i along c. Depending on the polarisation, it reflects 51% across c and 64% along c, a contrast of 12 points by the unrounded values.", "Between 0.5 and 5 eV, a small sphere of it in water absorbs with its most prominent peak at 1.52 eV, where its cross-section for each volume is 6.3 μm² per μm³ and ε is 3.8 + 20i for the polarisation that absorbs most. By 5 eV that cross-section has risen further, to 37. The sphere's plasmon needs ε₁ near −3.5 and a small ε₂.", "From 2.26 eV to 3.09 eV, ε₁ is negative for one polarisation and positive for another, and that is the widest of several such stretches. But to count as hyperbolic it has to be larger in size than ε₂ in both, and no such range is 0.05 eV wide. Within that stretch it comes nearest at 2.60 eV, where ε is 10 + 27i across c and −2.1 + 26i along c."]}, "run_times": {"this_property": ["r²SCAN single point with independent-particle optics (12 atoms, 324 k-points, 162-point k-mesh for the optics, 213 bands, k·p interpolation between the k-points): 3.3 min on 4 vCPUs (Intel Xeon)."]}}